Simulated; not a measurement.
{"formula": "La3MnS6", "space_group": "Cmc2_1", "property": "lattice thermal conductivity", "of": {"temperature_K": 600}, "method": {"name": "the phonons' Boltzmann equation with three-phonon, four-phonon and isotope scattering but none by electrons or spins, and wave-like tunnelling between branches, on forces from r²SCAN+rVV10", "program": "The DFT code, phono3py 4.13 and FourPhonon 1.3, with our own scripts for the force constants", "known_error": "In our tests near 300 K, some in PBEsol, crystals that were too anharmonic for this method or had imaginary modes came out at 0.3 to 4 times the measured value."}, "notes": ["The crystal is taken as perfectly ordered, and any mixing of its elements on one kind of site, as in a solid solution, would usually lower the conductivity, and greatly if their masses differ widely.", "The forces are those of the ferromagnetic state that was calculated, at 0 K. Heat that the spins carry is left out, and so is their scattering of phonons. That scattering would lower the lattice's part, above all where the spins are disordered. In r²SCAN+rVV10 the crystal has no gap, or one of under 0.1 eV. Heat that electrons carry, which is most of a good metal's, is left out, and so is their scattering of phonons. In our test, InAs, InSb and black phosphorus, whose calculated gaps are under 0.1 eV, came within 13% of their measured conductivities. Cu, TiC and θ-TaN came within 15% of the lattice's part in published calculations that have that scattering, but W was 4 times as high. Al was about 2 to 3.5 times as high as published even without it. TiN, HfN, TaC and NbC, which were checked for their high values, were 4 to 9 times as high as published lattice parts.", "An element's sites are numbered in the order in which the structure lists them.", "The supercells' electrons are smeared by 0.2 eV, which weakens any anomaly that comes from the Fermi surface.", "Wavevectors q are in the reciprocal axes of the conventional cell.", "The remaining notes are on the crystal's structure and ground state.", "Without a U, r²SCAN+rVV10 can turn an insulating sulfide or selenide with moments into a metal, as r²SCAN did GaV₄S₈ in our tests, though most such metals had no gap in HSE06 either.", "r²SCAN+rVV10 can give a metal moments that are too large, or that the real one lacks, and can choose the wrong order."], "caution": "Some of these results are doubtful; see the notes after them.", "structure": {"cell": {"a": 10.924, "b": 13.968, "c": 6.795}, "sites": [["La", "4a", 0, 0.1036, 0], ["La", "8b", 0.1828, 0.4001, 0.0635], ["Mn", "4a", 0, 0.3035, 0.6048], ["S", "4a", 0, 0.2802, 0.2676], ["S", "4a", 0, 0.4603, 0.7443], ["S", "8b", 0.1574, 0.2384, 0.7742], ["S", "8b", 0.1617, 0.0203, 0.2831]], "relaxed_in": "r²SCAN+rVV10", "starting_structure": "a calculated one from the Alexandria database"}, "values": {"conductivity_W_per_m_K": null}, "ground_state": {"method": "r²SCAN+rVV10", "program": "dft", "energy_above_hull_meV_per_atom": 96, "magnetic_order": "ferromagnetic", "kind_of_order_is_decided_in_this_method": false}, "notes_on_the_results": {"notes": ["The conductivity isn't settled, since in displacements as large as thermal motion's at 600 K the cubic forces are 30.5% of the harmonic ones, and we trust force constants of the lattice at rest only up to 30%. Its phonons' widths are on average 5.8% of their frequencies. The fitted force constants give no imaginary phonon.", "The solution itself came to 0.97 W/(m K), as a mean over directions. That and the figures below may be far off, and count as no values. In our tests, crystals that were too anharmonic mostly came out at 0.4 to 0.9 times their measured conductivities, but CuI at 4 times. The force constants were fitted to the forces in 66 randomly displaced supercells, without the long-range forces of Born charges, which need a gap.", "By direction, the solution came to 0.94 W/(m K) along a, 0.89 along b and 1.08 along c.", "The heat capacity is 1.57 MJ/(m³ K). In displacements as large as classical thermal motion's, the cubic forces are 31% of the harmonic ones. The strongest bonds set that figure, which says little of a loosely held atom. Over all the modes, most of which carry little heat, the phonons' widths are on average 5.8% of their frequencies. Four-phonon collisions make 10% of the scattering of those that carry the heat.", "Half of the heat is carried by phonons below 34 cm⁻¹, and nine tenths below 84, in a spectrum that reaches 349. Half is carried by free paths of over 17 nm, in modes that hold 0.58% of the heat capacity. Half is carried by phonons that are faster than 2.1 km/s, and half by those that live longer than 5.8 ps. These medians follow whichever modes still carry the heat, so more scattering can raise them.", "By frequency, in steps of 20 cm⁻¹ from zero, the shares of the heat are 13, 45, 23, 7, 3, 2, 1, 0 and 0%, with 5% above 180. By branch, counted from the lowest at each wavevector, the first 6 carry 17, 31, 30, 3, 3 and 1%, and the other 54 together 15%.", "These are the 8 modes with the largest shares of the heat on this mesh of 270 wavevectors, each with its number of equivalent wavevectors, its frequency, speed and lifetime, and their joint share: branch 3 at q = (0, 0, 1/9), ×2, 27 cm⁻¹, 4.8 km/s, 21 ps, 5.7%; branch 3 at q = (1/5, 0, 0), ×2, 28 cm⁻¹, 4.5 km/s, 17 ps, 4.8%; branch 2 at q = (1/5, 0, 1/9), ×4, 20 cm⁻¹, 2.4 km/s, 35 ps, 4.7%; branch 2 at q = (0, 1/3, 1/9), ×4, 23 cm⁻¹, 2.3 km/s, 22 ps, 3.5%; branch 3 at q = (1/5, 0, 1/9), ×4, 36 cm⁻¹, 4.1 km/s, 8.1 ps, 3.3%; branch 3 at q = (0, 1/3, 0), ×2, 34 cm⁻¹, 4.0 km/s, 10 ps, 3.3%; branch 2 at q = (1/5, 1/3, 1/9), ×8, 26 cm⁻¹, 2.3 km/s, 11 ps, 2.9%; branch 3 at q = (1/5, 1/3, 0), ×4, 43 cm⁻¹, 3.9 km/s, 5.8 ps, 2.5%. The modes nearest Γ also stand for the longer waves that the mesh misses, so their shares, and those of the lowest frequencies, depend on the mesh.", "It would be 8% higher without four-phonon scattering, the same with one isotope of each element, and the same by relaxation times, which treat every collision as resisting the flow. Tunnelling between modes gives 27% of it, or 0.26 W/(m K), which is left out of the shares of the heat above. Our own correction for the longest sound waves, which phono3py's mesh samples poorly, gives 12% of the conductivity. In grains of 100 nm, whose walls scatter every phonon, it is 0.82 W/(m K), or 85% as much. That includes 0.26 W/(m K) of tunnelling, which was calculated again with the walls' scattering added to the modes' widths. Of the heat in those grains, tunnelling aside, half is carried below 38 cm⁻¹ and nine tenths below 104, and the lowest three branches carry 72%. With tunnelling, the conductivity within such a grain is 0.80 W/(m K) along a, 0.77 along b and 0.90 along c. Tunnelling isn't calculated again for the mean values without four-phonon scattering and with one isotope of each element, but is held at 0.26 W/(m K).", "By the fitted force constants, the lowest optical mode at Γ is 60 cm⁻¹, with 69% of its kinetic energy on La (41% on La2 and 28% on La1) and 22% on S (10% on S3); and the lowest mode of the waves that double the cell, at q = (1/2, 1/2, 0), is 33 cm⁻¹, with 67% of its kinetic energy on La (35% on La2 and 32% on La1) and 26% on S (10% on S4). Under 40 cm⁻¹ the fit can be off by tens of cm⁻¹, and can hide a weak instability. A mode can be low because its atoms are heavy, so these shares needn't show which atom is held most loosely.", "At 600 K its phonons are strongly damped. Heat then also shifts their frequencies, which is left out, and can change the value by a third or more.", "A separate calculation of its harmonic spectrum, by frozen waves, found no imaginary mode at its own wavevectors.", "The remaining notes are on the crystal's structure and ground state.", "The magnetic order is undecided, since the lowest states are too close to rank with confidence."]}, "run_times": {"this_property": ["Drawing of randomly displaced supercells: 2 s on 4 vCPUs (AMD EPYC).", "r²SCAN+rVV10 single point, 74 runs (spin-polarised): from 44 s (60 atoms, 18 k-points) to 9.2 min (100 atoms, 18 k-points) on 16 vCPUs, summing to 4.0 h.", "phono3py and FourPhonon, phonon Boltzmann transport with three-phonon scattering and randomly sampled four-phonon processes, after a fit of force constants to given forces (20 atoms, 270 three-phonon q-points): 5.7 min on 16 vCPUs (Intel Xeon).", "Together these used 66 vCPU-hours."]}}